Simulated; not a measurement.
{"material": "Ru(0001) on Nb₂O₅(111) (B-type pentoxide structure)", "family": "metal films on oxides and halides", "design": {"metal": "Ru(0001)", "substrate": "Nb2O5(111)"}, "interface": "Ru(0001) on Nb₂O₅(111) (B-type pentoxide structure)", "metal_structure": "hcp", "model": "A clean film on a clean face, at 0 K. It is strained to a common cell with at least six of its atoms to a layer, and never to a smaller one or a multiple of that, even where the two lattices match, so it usually meets the face at many different sites. The work of adhesion is the work to part them, or twice the metal's surface energy if that is less. The contact angle follows from it by the Young–Dupré equation.", "method": "r²SCAN+rVV10 with PAW at 450 eV, in the DFT code. The learned potential PET-MAD searched for the face's reconstruction and the film's placing, and DFT relaxed the lowest that it found, with the ceramic's lower half held and the film's outer layers rigid. There is no dipole correction. Each material's crystal and surface energy, and an insulator's band edges, were calculated once beforehand, and aren't among this design's timed runs.", "check_against_measurements": {"summary": "The work of adhesion was compared with published wetting, mostly read at second hand (Harding 1970, Ogino 1973, Li 1992, Gladkikh 2015, and others). Nearly all is of liquid drops, whose works were divided by 0.78, the median ratio of the liquids' measured tensions to the calculated surface energies. On 46 pairs, changes were 0.73 J/m² off, against 0.84 for predicting none, but changes of substrate alone were no better than predicting none, and Fe, Co and Ni on silica came out about 1 J/m² too low. So the least change is supported only for a change of metal. A single contact angle, fitted to all pairs, does better, at 0.60. Pairs that reacted in the laboratory were left out, though some are allowed here, such as Ti on MgO. The angle was not scored, and the height and the barrier are unchecked. Three pairs that were found later, on Y₂O₃ and BaTiO₃, were missed by 0.4 to 0.6 J/m², and leave those figures nearly as they are. Only 16 of the listed crystals were compared, so the rest are unchecked, as are films of Sb, Bi and compounds.", "properties": {"work of adhesion": {"bar": "missed, with an error in a change of 0.73 J/m² where at most 0.45 was allowed, and 73% of signs right where 80% were needed", "least_change_taken_as_resolved": "0.8 J/m²"}}, "failed": {"a work of adhesion's change between two substrates": "an error in a change of 0.68 J/m², against a bar of 0.45 and 0.60 for predicting no change"}}, "warnings": ["A barrier below about 1 eV may be no barrier at all, since r²SCAN's Fermi level stops near its own conduction edge, which lies up to 0.8 eV below HSE06's.", "There is no Hubbard U, and no spin unless the metal is a magnet, so electrons that pass to the oxide's cations are poorly described."], "work_of_adhesion_J_per_m2": 1.62, "work_to_part_J_per_m2": 1.62, "work_to_part_before_sides_relax_J_per_m2": 2.25, "work_to_part_by_PET_MAD_J_per_m2": 1.11, "contact_angle_degrees": 120, "metal_surface_energy_J_per_m2": 3.24, "ceramic_surface_energy_mean_of_both_faces_J_per_m2": 0.99, "first_layer_above_highest_ceramic_atom_angstrom": 1.89, "first_layer_to_nearest_ceramic_atom": {"Ru–O": {"least_angstrom": 1.95, "mean_angstrom": 2.43}, "Ru–Nb": {"least_angstrom": 2.88, "mean_angstrom": 3.25}}, "in_the_top_angstrom_of_a_cell_of_the_bare_face": "5 O and 2 Nb", "area_angstrom2": 50.4, "film_principal_strains": [0.0622, -0.0577], "angle_as_laid_between_film_shortest_in_plane_bond_and_face_shortest_repeat_degrees": 20.1, "k_mesh": [4, 4, 1], "electron_barrier_with_HSE06_edges_eV": 0.56, "ceramic_HSE06_gap_on_its_mesh_eV": 4.18, "barrier_range_over_the_middle_atoms_eV": 0.34, "barrier_definition": "The bulk's HSE06 conduction edge, lined up on the electrostatic potential at the slab's middle atoms, less the slab's r²SCAN+rVV10 Fermi level. The range is the span of those atoms' line-ups. That span is between single sites of a thin, relaxed slab, and isn't the mean's error. In 173 test designs the innermost atoms alone moved the mean by at most about 0.25 eV.", "bulk_HSE06_and_r2SCAN_edges_seconds_on_16_CPUs": 34, "crystals": ["Nb₂O₅ is indexed in C2/c, with a = 12.775 Å, b = 4.868 Å, c = 5.549 Å, β = 105.1°, as DFT relaxed it. It started from the Crystallography Open Database's entry 1528678, which PET-MAD relaxed first."], "structure_relaxed_by_PET_MAD": {"cell_angstrom": [[6.835, 0.0, 0.0], [-0.386, 7.371, 0.0], [0.0, 0.0, 28.557]], "elements": ["O", "O", "O", "O", "Nb", "Nb", "O", "O", "Nb", "Nb", "O", "O", "O", "O", "O", "O", "O", "O", "Nb", "Nb", "O", "O", "Nb", "Nb", "O", "O", "O", "O", "O", "O", "O", "O", "Nb", "Nb", "O", "O", "Nb", "Nb", "O", "O", "O", "O", "Ru", "Ru", "Ru", "Ru", "Ru", "Ru", "Ru", "Ru", "Ru", "Ru", "Ru", "Ru", "Ru", "Ru", "Ru", "Ru", "Ru", "Ru", "Ru", "Ru", "Ru", "Ru", "Ru", "Ru", "Ru", "Ru", "Ru", "Ru", "Ru", "Ru", "Ru", "Ru"], "positions_angstrom": [[2.577, 1.034, 5.5], [-0.003, 7.089, 5.932], [0.567, 2.934, 6.226], [4.447, 2.813, 6.386], [2.459, 2.632, 6.434], [2.106, 6.618, 6.453], [2.406, 4.895, 5.97], [5.759, 5.018, 7.196], [5.933, 3.211, 7.415], [5.808, 6.946, 7.417], [3.912, 7.046, 7.075], [1.11, 6.429, 7.998], [2.33, 2.026, 8.12], [6.578, 1.318, 8.31], [0.539, 3.811, 9.027], [4.784, 3.158, 9.089], [5.743, 6.174, 9.51], [2.858, 5.498, 9.834], [0.945, 5.501, 9.843], [1.108, 1.869, 9.9], [1.449, 0.139, 10.266], [4.326, 0.739, 10.394], [4.295, 6.368, 10.738], [4.444, 2.747, 10.786], [2.529, 2.738, 10.846], [6.461, 2.132, 11.13], [0.599, 5.06, 11.627], [4.878, 4.413, 11.698], [5.6, 6.904, 12.292], [3.02, 6.189, 12.414], [4.411, 1.937, 12.934], [1.493, 1.29, 13.192], [6.358, 1.242, 13.112], [6.293, 4.975, 13.233], [6.566, 3.253, 13.716], [2.543, 3.793, 14.402], [2.917, 1.961, 14.128], [2.832, 5.754, 14.14], [0.804, 5.839, 14.38], [4.766, 5.284, 14.469], [6.177, 0.681, 14.781], [3.125, 7.534, 14.797], [8.268, 8.827, 16.782], [7.561, 5.902, 16.581], [6.423, 10.592, 16.719], [5.787, 7.818, 16.718], [4.616, 12.465, 16.607], [3.959, 9.62, 16.774], [10.059, 7.011, 16.762], [8.969, 11.37, 16.608], [7.971, 10.358, 18.787], [7.258, 7.415, 18.764], [6.147, 12.171, 18.716], [5.496, 9.325, 18.812], [4.728, 6.592, 18.761], [3.663, 11.203, 18.732], [9.768, 8.483, 18.836], [9.045, 5.604, 18.711], [8.285, 8.744, 20.929], [7.575, 5.98, 20.929], [6.48, 10.587, 20.929], [5.77, 7.823, 20.929], [4.674, 12.43, 20.929], [3.964, 9.666, 20.929], [10.09, 6.902, 20.929], [8.994, 11.509, 20.929], [7.92, 10.28, 23.057], [7.21, 7.516, 23.057], [6.114, 12.123, 23.057], [5.404, 9.358, 23.057], [4.695, 6.594, 23.057], [3.599, 11.201, 23.057], [9.725, 8.437, 23.057], [9.015, 5.673, 23.057]]}, "structure_relaxed_by_DFT": {"cell_angstrom": [[6.835, 0.0, 0.0], [-0.386, 7.371, 0.0], [0.0, 0.0, 28.557]], "elements": ["O", "O", "O", "O", "Nb", "Nb", "O", "O", "Nb", "Nb", "O", "O", "O", "O", "O", "O", "O", "O", "Nb", "Nb", "O", "O", "Nb", "Nb", "O", "O", "O", "O", "O", "O", "O", "O", "Nb", "Nb", "O", "O", "Nb", "Nb", "O", "O", "O", "O", "Ru", "Ru", "Ru", "Ru", "Ru", "Ru", "Ru", "Ru", "Ru", "Ru", "Ru", "Ru", "Ru", "Ru", "Ru", "Ru", "Ru", "Ru", "Ru", "Ru", "Ru", "Ru", "Ru", "Ru", "Ru", "Ru", "Ru", "Ru", "Ru", "Ru", "Ru", "Ru"], "positions_angstrom": [[2.577, 1.034, 5.5], [-0.003, 7.089, 5.932], [0.567, 2.934, 6.226], [4.447, 2.813, 6.386], [2.459, 2.632, 6.434], [2.106, 6.618, 6.453], [2.406, 4.895, 5.97], [5.759, 5.018, 7.196], [5.933, 3.211, 7.415], [5.808, 6.946, 7.417], [3.912, 7.046, 7.075], [1.11, 6.429, 7.998], [2.33, 2.026, 8.12], [6.578, 1.318, 8.31], [0.539, 3.811, 9.027], [4.784, 3.158, 9.089], [5.743, 6.174, 9.51], [2.858, 5.498, 9.834], [0.945, 5.501, 9.843], [1.108, 1.869, 9.9], [1.449, 0.139, 10.266], [4.326, 0.739, 10.394], [4.294, 6.379, 10.759], [4.444, 2.749, 10.807], [2.525, 2.742, 10.837], [6.472, 2.14, 11.106], [0.592, 5.06, 11.604], [4.871, 4.414, 11.673], [5.621, 6.904, 12.264], [3.016, 6.235, 12.345], [4.434, 1.944, 12.87], [1.492, 1.292, 13.235], [6.405, 1.246, 13.117], [6.259, 4.992, 13.254], [6.551, 3.26, 13.725], [2.462, 3.831, 14.351], [2.974, 2.027, 14.127], [2.775, 5.772, 14.068], [0.771, 5.89, 14.324], [4.715, 5.276, 14.385], [6.119, 0.642, 14.751], [3.073, 7.514, 14.741], [8.236, 8.815, 16.701], [7.502, 5.916, 16.574], [6.369, 10.569, 16.628], [5.742, 7.841, 16.697], [4.57, 12.445, 16.578], [3.888, 9.629, 16.686], [10.023, 6.998, 16.71], [8.9, 11.377, 16.578], [7.903, 10.306, 18.7], [7.225, 7.485, 18.708], [6.082, 12.127, 18.649], [5.424, 9.374, 18.73], [4.688, 6.599, 18.705], [3.586, 11.191, 18.663], [9.73, 8.48, 18.753], [8.987, 5.635, 18.666], [8.233, 8.744, 20.825], [7.524, 5.98, 20.825], [6.428, 10.587, 20.825], [5.718, 7.823, 20.825], [4.622, 12.43, 20.825], [3.913, 9.666, 20.825], [10.038, 6.901, 20.825], [8.943, 11.508, 20.825], [7.868, 10.28, 22.953], [7.158, 7.516, 22.953], [6.063, 12.123, 22.953], [5.353, 9.358, 22.953], [4.643, 6.594, 22.953], [3.548, 11.201, 22.953], [9.673, 8.437, 22.953], [8.964, 5.673, 22.953]]}, "run_times": ["search of a film's placings with PET-MAD (74 atoms): 61 s on 16 vCPUs (AMD EPYC).", "r²SCAN+rVV10 relaxation of a slab, 5 runs (32 to 74 atoms): 27 to 270 s each on 16 vCPUs (AMD EPYC, Intel Xeon).", "r²SCAN+rVV10 levels of a slab (74 atoms): 75 s on 16 vCPUs (Intel Xeon)."]}